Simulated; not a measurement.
{"formula": "Li5PtO4", "space_group": "P-1", "property": "refractive index and optical absorption", "method": {"name": "r²SCAN by independent particles, moved to HSE06's gap, without excitons, local fields, phonons or spin–orbit coupling", "program": "dft", "known_error": "We have no test on magnets, and in our tests on 54 other crystals with direct gaps over 1.2 eV, it missed the refractive index measured below the gap by 3% on average."}, "notes": ["Spin–orbit coupling, which is left out, may change the gap and this spectrum.", "The onsets share the error of HSE06's gap. In our one test on a magnet of a 4d or 5d metal HSE06's gap was about 2 eV wider than the measured one, and in 44 magnetic insulators of 3d metals it missed by 0.7 eV on average.", "The remaining notes are on the crystal's structure and ground state.", "The magnetic orders were compared without spin–orbit coupling, which is strong on Pt, and can change which is lowest.", "r²SCAN can choose the wrong magnetic order, or give one to a crystal that really has none."], "caution": "Some of these results are doubtful; see the notes after them.", "values": {"refractive_index_at_long_wavelengths": 2.3, "electronic_permittivity": 5.4, "refractive_index_at_589_nm": 1.84, "refractive_index_at_589_nm_by_polarisation": {"nearly perpendicular to the ab plane": 2.1, "at 35° from a": 1.55, "at 43° from b": 1.89}, "birefringence_at_long_wavelengths": 0.718, "birefringence_at_589_nm": 0.545, "abbe_number": null, "onset_of_direct_absorption_at_1_per_μm_eV": 1.55, "onset_above_band_gap_eV": 0.04, "onset_of_direct_absorption_at_10_per_μm_eV": 1.69, "direct_absorption_at_589_nm_per_μm": 37, "efficiency_of_an_ideal_solar_cell_0.5_μm_thick_by_direct_absorption_percent": 29.1}, "structure": {"cell": {"a": 3.492, "b": 5.002, "c": 5.632, "alpha": 89.57, "beta": 75.45, "gamma": 82.83}, "sites": [["Li", "1a", 0, 0, 0], ["Li", "2i", 0.3112, 0.9966, 0.3525], ["Li", "2i", 0.3116, 0.4763, 0.8549], ["Pt", "1g", 0, 0.5, 0.5], ["O", "2i", 0.1487, 0.1744, 0.6765], ["O", "2i", 0.2303, 0.3163, 0.1714]], "relaxed_in": "r²SCAN", "starting_structure": "a calculated one from the Alexandria database"}, "ground_state": {"method": "r²SCAN", "program": "dft", "energy_above_hull_meV_per_atom": 75, "magnetic_order": "antiferromagnetic"}, "notes_on_the_results": {"notes": ["Every transition is moved up by 1.22 eV, which makes the least direct gap 1.52 eV, as in HSE06. That is also its band gap, to within 0.02 eV.", "The transition across r²SCAN's least direct gap is forbidden or nearly so: its Kane energy 2|p|²/m is under 0.01 eV. No transition at that point up to 3.0 eV higher has a mean Kane energy of 1 eV.", "The polarisations' onsets lie close together: their spread, from where one reaches 1 per μm to where all do, is 0.07 eV.", "Up to 9 eV, the mean ε₂, smoothed by 0.1 eV, has peaks of 6.9 at 2.0 eV, 3.3 at 3.3 eV, 1.3 at 4.7 eV and 7.5 at 6.7 eV.", "Light of 589 nm lies above the direct gap, so the index there is the real part of a complex one, which we haven't tested and which can change fast with the wavelength. The mean index doesn't rise from 656 nm to 486, where it is 1.97 and 1.50, so it has no Abbe number.", "The mean indices, the absorption, its onsets and the efficiency are from n and k averaged over the three principal polarisations, whose permittivities are the eigenvalues of the complex tensor. The electronic permittivity is the mean of those eigenvalues in the static limit, and so needn't be the mean index squared. At 589 nm the three polarisations have indices of 1.55, 1.87 and 2.11, and coefficients 4πk/λ of 2.2, 11 and 97 per μm. The principal polarisations aren't all linear here, so their indices differ from those of linear ones, which give the birefringence. Where the polarisations differ much, a real film or powder can be far from their mean, depending on its grains' size and orientation. Strong transitions at lower photon energies push at least one polarisation's ε₁ near or below zero there. Local fields and those transitions' lifetimes would move and weaken that resonance, so the values at this wavelength are only rough.", "Sunlight (AM1.5G) offers 28.7 mA/cm² above the band gap of 1.51 eV, of which a film 500 nm thick on a mirror, with no reflection at its front, absorbs 26.2. With only the radiative loss of a perfect absorber with that gap, a film's efficiency would be 29.1%. That is as uncertain as the absorption near the edge.", "The shift exceeds the gap that it corrects, so the strength of the absorption near the edge is uncertain. Where that absorption is strong, the index is uncertain too, even at long wavelengths. In a magnet one shift for all transitions is crude, and those within an ion's own shell, which colour many such crystals, are missing. If p, d or f levels of Pt form a band edge, spin–orbit coupling mixes them, which can brighten a weak or forbidden transition, though not one that parity forbids.", "HSE06 can hold up moments and open a false gap in a compound of a 4d or 5d metal that is really a metal, as many ruthenates and molybdates are.", "The remaining notes are on the crystal's structure and ground state.", "Without a U, the gap in r²SCAN of a compound with moments on an open d shell can be several times too narrow."]}, "run_times": {"this_property": ["HSE06 single point with band energies (20 atoms, 45 k-points, bands at 9 k-points, spin-polarised): 80 s on 16 vCPUs (Intel Xeon).", "r²SCAN single point with independent-particle optics (20 atoms, 540 k-points, 270-point k-mesh for the optics, 115 bands, k·p interpolation between the k-points, spin-polarised): 90 s on 16 vCPUs (Intel Xeon).", "r²SCAN single point with independent-particle optics (20 atoms, 540 k-points, 1 k-point for the optics, 33 empty bands, spin-polarised): 77 s on 16 vCPUs (Intel Xeon).", "Together these used 66 vCPU-minutes."]}}